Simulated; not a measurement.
{"material": "amorphous Hf₆₀Zr₄₀ oxide", "nominal_atomic_percent": {"Hf": 20.0, "O": 66.67, "Zr": 13.33}, "how_its_cells_were_made": "The learned potential PET-MAD-S 1.6 cooled 6 melts of about 100 atoms (starting temperature 4000 to 4500 K) at 93 to 280 K/ps, with its pressure corrected to DFT's, to 45% of their starting temperature, and then to 300 K in a few ps. VASP, in r²SCAN+rVV10 without spin, then relaxed each glass's atoms and volume at 0 K. Springs kept the hot anions from pairing. So fast a quench leaves more disorder than a real glass has, and the composition may really crystallise or unmix.", "cell": "Number 6 of 6. One cell's values scatter about the glass's.", "atoms_in_the_cell": {"Hf": 20, "O": 66, "Zr": 13}, "structure": {"method": "A learned potential's quench, last relaxed in r²SCAN+rVV10 by our DFT code.", "cubic_cell_side_angstrom": 10.681, "positions_angstrom": {"Hf": [[10.08, 6.96, 3.42], [10.58, 0.09, 0.72], [6.68, 7.09, 1.49], [1.65, 9.61, 3.25], [5.23, 2.22, 9.97], [0.01, 4.82, 8.17], [2.35, 5.0, 4.42], [3.03, 6.95, 8.62], [6.06, 5.25, 8.87], [9.55, 0.24, 4.51], [10.4, 8.66, 9.02], [2.44, 1.96, 4.96], [7.1, 8.92, 4.63], [4.77, 0.22, 6.88], [9.28, 5.69, 0.16], [10.61, 3.42, 2.18], [5.7, 2.98, 5.76], [2.86, 3.37, 7.88], [6.77, 8.27, 8.97], [7.94, 0.37, 7.63]], "O": [[10.64, 8.91, 4.45], [3.43, 8.42, 2.96], [8.52, 9.21, 8.63], [1.95, 5.39, 7.75], [2.58, 5.32, 2.28], [3.19, 7.3, 6.48], [0.01, 9.75, 7.07], [4.98, 0.61, 0.86], [0.45, 3.21, 6.91], [0.95, 3.45, 4.22], [0.73, 0.88, 5.19], [0.86, 10.65, 9.38], [4.32, 3.4, 1.0], [10.4, 8.84, 0.23], [6.38, 8.62, 2.73], [9.24, 1.56, 6.18], [10.14, 6.6, 9.19], [6.01, 4.63, 6.94], [1.43, 8.05, 8.16], [1.71, 2.72, 1.53], [6.68, 5.29, 2.59], [6.87, 1.18, 9.39], [10.65, 0.04, 2.71], [5.28, 9.62, 5.29], [3.12, 8.42, 10.37], [2.35, 1.5, 7.11], [7.4, 6.62, 7.82], [3.32, 3.21, 3.47], [2.34, 6.09, 10.35], [7.29, 6.33, 10.32], [9.25, 4.13, 9.42], [3.21, 3.82, 5.93], [3.59, 9.93, 8.12], [4.15, 5.86, 4.24], [4.76, 6.43, 1.34], [6.58, 8.82, 0.2], [9.51, 5.2, 6.52], [8.68, 4.02, 1.26], [8.51, 7.3, 4.66], [1.35, 3.5, 9.3], [2.49, 9.32, 5.15], [6.22, 9.79, 7.83], [5.76, 3.14, 3.7], [9.38, 1.37, 8.7], [4.11, 4.37, 9.22], [3.19, 1.72, 10.13], [7.86, 10.5, 3.37], [1.01, 7.79, 2.32], [8.82, 6.93, 1.78], [7.67, 3.89, 5.13], [8.56, 0.13, 0.5], [5.04, 7.04, 8.84], [6.64, 3.68, 9.95], [1.02, 6.48, 4.84], [7.11, 2.01, 1.5], [2.06, 10.53, 1.21], [8.29, 9.92, 5.86], [6.1, 7.22, 5.34], [4.69, 2.19, 7.95], [2.82, 0.63, 3.48], [9.29, 2.31, 3.57], [0.36, 4.95, 0.92], [10.17, 2.09, 0.69], [9.71, 4.92, 3.57], [4.36, 1.5, 5.37], [6.61, 1.41, 6.5]], "Zr": [[9.79, 3.47, 5.35], [2.8, 10.37, 9.87], [4.69, 4.67, 2.61], [4.18, 7.91, 4.86], [6.9, 10.52, 1.48], [2.8, 7.27, 1.36], [7.6, 3.44, 2.92], [8.39, 2.37, 10.38], [1.21, 8.23, 6.11], [3.35, 1.59, 1.82], [2.38, 4.17, 0.22], [0.35, 1.05, 7.4], [7.55, 5.9, 5.97]]}}, "density": {"method": "The volume that VASP's r²SCAN+rVV10 gave after the learned potential's quench.", "known_error": "It was 4% from the measured density (root mean square) in 45 oxide glasses and dense films.", "g_per_cm3": 7.92}, "thermal_conductivity": {"method": "Calculated by the harmonic theory of Allen and Feldman, in r²SCAN+rVV10 without spin, by our plane-wave PAW DFT code. That relaxed the cell's atoms again at its volume, to 0.003 eV/Å, and found its force constants by perturbation theory, at 500 eV and Γ. They were interpolated to 4×4×4 wavevectors, with the long-ranged forces of the Born charges. A mode's diffusivity sums its couplings to the others by the heat flux, and we gave that sum's delta function a Gaussian's standard deviation of 1.1 meV, which is four spacings of the lower half of the modes. The modes have Bose–Einstein statistics, and the structure is frozen at every temperature. Anharmonicity, the long free paths of sound waves, any electrons' heat and a film's interfaces are left out.", "known_error": "It usually reads low, and it failed its check on films. For about 55 bulk oxide glasses at room temperature, it gave a median 0.8 of the measured value, and 0.65 to 1.1 for eight in ten. About a quarter of those were measured as diffusivities, which we multiplied by our own heat capacities. For 19 oxide and nitride films the median was 0.8 too, but that range was 0.5 to 1.6, and it predicted the changes between one laboratory's films no better than assuming none. In–Zn and In–Ga–Zn oxides read 0.45 to 0.75, and no oxide of Hf or Zr could be checked. Other temperatures are nearly unchecked, and the cold values can be much lower still, as Si₃N₄'s was at 100 K.", "at_300_k_w_per_m_k": 0.909, "along_x_y_and_z_at_300_k_w_per_m_k": [0.961, 0.848, 0.919], "by_temperature_w_per_m_k": {"100 K": 0.423, "150 K": 0.603, "200 K": 0.74, "250 K": 0.839, "300 K": 0.909, "400 K": 0.997, "500 K": 1.05, "600 K": 1.08}}, "dielectric_response": {"method": "Perturbation theory in r²SCAN+rVV10 by our DFT code, on a shifted 2×2×2 mesh, with the ions' part from the harmonic modes at Γ. One soft mode can dominate that part in a cell.", "known_error": "These weren't themselves checked against measurements. In 356 oxide cells both constants were a median 2% above those of a method in VASP, whose static constant erred by about 25% against measured oxides. That one was 1.6 to 1.8 times too high for five of nine films with much La or Zr, and only 0.4 to 0.6 of the four highest measured constants, those of Nb₂O₅, SrTa₂O₆, LaLuO₃ and a bismuth borate.", "electronic_dielectric_constant": 4.53, "static_dielectric_constant": 21.0, "mean_born_charges_e": {"Hf": 5.09, "O": -2.54, "Zr": 5.05}}, "notes_on_the_results": {"remarks": ["2 of the 6 melts showed Bragg peaks at first, and ended amorphous only when cooled again, faster."]}, "run_times": ["r²SCAN+rVV10 relaxation, perturbation theory with a field and Allen–Feldman sums in our DFT code (99 atoms): 741 s on 16 vCPUs (AMD EPYC)."]}